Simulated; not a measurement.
{"formula": "Cu4AgAu5", "space_group": "P4/mmm", "property": "relaxed structure and formation energy", "method": {"name": "r²SCAN", "program": "dft", "known_error": "On alloys and other crystals with few anions or none in our tests, it missed measured formation enthalpies by 0.05 eV per atom and volumes by 1.5% on average. Its competing phases and elements may have used any of our builds. Put on one zero, their energies agreed within 0.13 meV per atom in nine of ten, but about one magnetic run in fifty ended in another state."}, "notes": ["The values with spin–orbit coupling rest on a further run, with no atom moved. All the others leave it out.", "The hull is built from a list of measured and predicted phases of these elements, in the same method. Most of those were relaxed by a learned potential and then loosely by DFT, which in a few left the potential's cell as it was.", "In our tests the cohesive energies of 22 transition metals missed by 0.4 eV per atom on average, and a compound carries its elements' errors in proportion.", "The states at the Fermi level are averaged over about 0.1 eV.", "A label such as Cu1 counts that element's sites, in the structure's order.", "The formation energy is relative to fcc Cu, fcc Ag and fcc Au.", "Our list of phases has no other structure of this formula, so none was compared."], "values": {"formation_energy_eV_per_atom": -0.061, "energy_above_hull_meV_per_atom": 0, "cohesive_energy_eV_per_atom": 3.62, "band_gap_eV": 0.0, "states_at_fermi_level_per_eV_per_atom": 0.28, "unenhanced_sommerfeld_coefficient_mJ_per_K2_per_mol_of_atoms": 0.67, "density_g_per_cm3": 14.82, "volume_Å3_per_atom": 15.09, "magnetic_order": "none", "formation_energy_with_spin_orbit_eV_per_atom": -0.071, "band_gap_with_spin_orbit_eV": 0.0, "states_at_fermi_level_with_spin_orbit_per_eV_per_atom": 0.3, "dimensions_of_bonding": 3, "is_polar": false, "nearest_neighbours_Å": {"Cu–Au": 2.68, "Ag–Ag": 2.88}, "neighbours": {"Cu1": "8 Au (4 at 2.68 and 4 at 2.69 Å) and 4 Cu at 2.88 Å [cuboctahedron]", "Cu2": "8 Au at 2.69 Å and 4 Cu at 2.88 Å [cuboctahedron]", "Ag": "4 Ag at 2.88 Å and 8 Au at 2.92 Å [cuboctahedron]", "Au1": "8 Cu at 2.69 Å and 4 Au at 2.88 Å [cuboctahedron]", "Au2": "4 Cu at 2.68 Å, 4 Au at 2.88 Å and 4 Ag at 2.92 Å [cuboctahedron]", "Au3": "8 Cu at 2.69 Å and 4 Au at 2.88 Å [cuboctahedron]"}, "shortest_distances_of_other_pairs_Å": {"Cu–Ag": 3.84}, "lowest_mixture_of_other_formulas": [{"formula": "CuAu", "space_group": "P4/mmm", "share_of_atoms": 0.8, "formation_energy_eV_per_atom": -0.055, "structure_is_from": "the Materials Project"}, {"formula": "AgAu", "space_group": "P4/mmm", "share_of_atoms": 0.2, "formation_energy_eV_per_atom": -0.079, "structure_is_by_analogy": true}], "energy_above_that_mixture_meV_per_atom": -1}, "structure": {"cell": {"a": 2.879, "c": 18.207}, "sites": [["Cu", "2g", 0, 0, 0.211], ["Cu", "2g", 0, 0, 0.4037], ["Ag", "1a", 0, 0, 0], ["Au", "1d", 0.5, 0.5, 0.5], ["Au", "2h", 0.5, 0.5, 0.1153], ["Au", "2h", 0.5, 0.5, 0.3073]], "relaxed_in": "r²SCAN", "before_relaxation": {"source": "a calculated one from the Alexandria database", "space_group": "P4/mmm", "cell": {"a": 3.015, "c": 17.262}, "sites": [["Cu", "2g", 0, 0, 0.2113], ["Cu", "2g", 0, 0, 0.4039], ["Ag", "1a", 0, 0, 0], ["Au", "1d", 0.5, 0.5, 0.5], ["Au", "2h", 0.5, 0.5, 0.1163], ["Au", "2h", 0.5, 0.5, 0.3078]]}}, "notes_on_the_results": {"notes": ["DFT reaches this structure both by itself and after a learned potential has taken the relaxation's first steps. No distortion of lower symmetry was looked for, except any that an order of spins or orbitals brings, so the crystal may be unstable against one.", "No lower state came from starting with parallel spins."]}, "run_times": {"relaxation_and_ground_state": ["The learned potential PET-MAD, first guess at the structure, which DFT may not use (10 atoms): 12 s on 4 vCPUs (Intel Xeon).", "r²SCAN single point, 6 runs (10 atoms): from 10 s (200 k-points, light settings) to 21 s (576 k-points) on 4 vCPUs, summing to 93 s.", "r²SCAN relaxation, 2 runs (10 atoms, 6 steps): 18 s (98 k-points) and 34 s (242 k-points) on 4 vCPUs.", "r²SCAN relaxation (10 atoms, 576 k-points, 5 steps): 14 s on 16 vCPUs (AMD EPYC).", "r²SCAN single point with band energies (10 atoms, 392 k-points, bands at 171 k-points): 14 s on 16 vCPUs (AMD EPYC).", "r²SCAN single point with density of states (10 atoms, 162 k-points, 1,296-point k-mesh for the density of states): 24 s on 4 vCPUs (Intel Xeon).", "r²SCAN+SOC single point with density of states (10 atoms, 162 k-points, 1,296-point k-mesh for the density of states): 37 s on 16 vCPUs (AMD EPYC).", "Together these used 29 vCPU-minutes."]}}